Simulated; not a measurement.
{"formula": "Rb2HfSe3", "space_group": "Cmcm", "property": "lattice thermal conductivity", "of": {"temperature_K": 300}, "method": {"name": "harmonic phonons by finite displacements in r²SCAN+rVV10", "program": "Our DFT code for the forces and phonopy 4.13 for the interpolation, with our own scripts for the force constants and sums", "known_error": "In our tests of r²SCAN, 11 of 136 crystals with a measured structure had an imaginary mode, and in 7 crystals whose lowest mode was at 20i to 73i cm⁻¹, VASP's lay within 9 cm⁻¹ of it."}, "notes": ["Wavevectors q are in the reciprocal axes of the conventional cell.", "The values leave out spin–orbit coupling.", "The remaining notes are on the crystal's structure and ground state.", "The gap in r²SCAN+rVV10 is typically 20 to 30% too narrow, by our tests."], "values": {"conductivity_W_per_m_K": null}, "structure": {"cell": {"a": 12.499, "b": 9.117, "c": 7.063}, "sites": [["Rb", "8g", 0.1553, 0.1664, 0.25], ["Hf", "4c", 0, 0.584, 0.25], ["Se", "4c", 0, 0.8533, 0.25], ["Se", "8e", 0.3566, 0, 0]], "relaxed_in": "r²SCAN+rVV10", "starting_structure": "a calculated one, made by putting other elements into a structure from the Materials Project or the Crystallography Open Database and relaxing it with the learned potential PET-OMat"}, "ground_state": {"method": "r²SCAN+rVV10", "program": "our DFT code", "energy_above_hull_meV_per_atom": 0, "magnetic_order": "none"}, "notes_on_the_results": {"notes": ["No conductivity was calculated, since the Boltzmann equation needs every phonon to be real.", "There are imaginary modes at 1 of the 6 wavevectors that were calculated. The lowest calculated mode is 20i cm⁻¹ at the zone-boundary point q = (1, 0, 0). It has 74% of its kinetic energy on Se and 17% on Rb, and moves the atoms mostly along c. Se moves furthest. So the crystal would probably distort at 0 K, unless zero-point motion prevents it. Heat can make such a structure stable, which harmonic phonons can't show."]}, "run_times": {"this_property": ["Our DFT code, r²SCAN+rVV10 single point (12 atoms, 64 k-points): 44 s on 4 vCPUs (Intel Xeon).", "Our DFT code, r²SCAN+rVV10 single point, 48 runs: from 14 s (12 atoms, 64 k-points) to 65 s (24 atoms, 32 k-points) on 16 vCPUs (Intel Xeon), summing to 33 min.", "Our DFT code, r²SCAN DFPT permittivity and Born charges with their ground state (12 atoms, 36 k-points, 6×6×6 k-mesh for the density and further k-points of its own for the field's response): 6.4 min on 4 vCPUs (Intel Xeon 6975P-C).", "phonopy, phonon spectrum and thermal properties from given force constants (12 atoms): 4 s on 4 vCPUs (Intel Xeon).", "phonopy, phonon density of states from given force constants (12 atoms): 2 s on 4 vCPUs (Intel Xeon).", "Together these used 9.2 vCPU-hours."]}}